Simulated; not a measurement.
{"reaction": "Ta(nPr)F4 → TaHF4 + propene", "what": "β-Hydride elimination from nPr in tetrafluoro(propyl)tantalum, in the gas", "ligands": {"nPr": "propyl"}, "about": "Each species is calculated as one uncharged molecule in vacuum, in its lowest form found, whatever its form in a real solid, liquid or vapour. Molecules are chosen to fill series, and some have never been made.", "series": ["β-Hydride elimination from X in TaF4X, in the gas"], "method": {"program": "The DFT code, in Gaussian basis sets, with all electrons and scalar relativity (X2C).", "structures": "Shapes, conformers and spins were searched with the learned potential OrbMol-v2. The lowest few of each spin were then relaxed in PBE0-D3(BJ), which also gave the harmonic vibrations. That used x2c-TZVPPall on C and H, and the energies' basis on other atoms.", "energies": "Single points on those structures, each with a search for lower electronic states, in x2c-TZVPPall (quadruple zeta from K on) with added diffuse functions, and with no counterpoise correction. Open shells are unrestricted, and so is a singlet where that lowers it. Each species has the spin that is lowest in ωB97M-V, which is the main method. ωB97M(2) is a double hybrid.", "CCSD(T)": "On restricted Hartree–Fock orbitals, in x2c-TZVPPall, plus MP2's change on going to x2c-QZVPPall with added diffuse functions. Hf to Hg instead have cc-pwCVTZ-PP and cc-pwCVQZ-PP, with core potentials. The valence is correlated, with any shells just under it, and the rest is frozen. It isn't extrapolated to a complete basis.", "thermal_terms": "An ideal gas at 1 bar, of rigid rotors with PBE0-D3(BJ)'s unscaled harmonic vibrations. The entropy of modes under about 100 cm⁻¹ is damped by Grimme's formula. Only one conformer counts, so entropies and free energies of floppy molecules are rough. All the methods share these terms, and the spin–orbit shift.", "charges_and_bond_orders": "Intrinsic charges and spin populations come from the DFT code's own form of intrinsic atomic orbitals, and bond orders are Wiberg–Mayer indices in similar orbitals.", "spin_orbit_coupling": "Its shift is that of self-consistent two-component PBE0, in a triple-zeta basis with spin–orbit core potentials on heavy atoms. A light degenerate radical has its first-order lowering instead, and a free F, Cl or Br atom has its hydride's shift plus that lowering (an atom's from the DFT code's built-in PBE atom)."}, "check_against_measurements": "This kind of step is unchecked, as the check had no such case. On 16 measured enthalpies of reductive elimination (of H2, CH4, SiH4 or a halogen, mostly from groups 13 and 14), ωB97M-V is off by a mean of 11 kJ/mol (3.7%), and passes the marks that were set beforehand.", "check_of_the_search": "Of 139 random reactions that were searched again, with 2.5 times the effort and other random starts, 0 of 263 species and 2 of 32 saddles came out over 4 kJ/mol lower. The largest fall in a barrier was 41 kJ/mol (13%). The reaction enthalpies moved by a mean of 0.1 kJ/mol (0.04%). That leaves out 1 whose repeat hadn't ended.", "products_less_reactants": {"enthalpy_at_298_K_kJ_per_mol": {"ωB97M-V": 129.3, "PBE0-D3(BJ)": 140.2, "r²SCAN-D4": 136.0, "ωB97M(2)": 133.9, "CCSD(T)": 129.5}, "agreement": "The 5 values agree on its sign. They span 11 kJ/mol, or 8% of ωB97M-V's.", "its_parts_kJ_per_mol": {"ωB97M-V electronic energy": 143.5, "spin–orbit shift": 0.1, "PBE0-D3(BJ) zero-point energy": -15.0, "heating to 298 K": 0.8}, "PBE0-D3(BJ)_entropy_at_298_K_J_per_mol_K": 163, "ωB97M-V_Gibbs_energy_at_1_bar_kJ_per_mol": {"298 K": 81, "500 K": 46, "700 K": 12}, "D3(BJ)_dispersion's_part_of_PBE0's_value_kJ_per_mol": 12.2}, "barrier": {"path": "One step, in the reactant's spin, in which a hydrogen moves from the ligand's β carbon to the centre, through a four-membered ring. No other mechanism was searched, and one may be faster.", "search": "It's the lowest found in 16 tries with the learned potential OrbMol-v2, refined in PBE0-D3(BJ). Only the potential's own saddle, which lies close by, was followed downhill to both sides.", "check_against_measurements": "This reaction counts as unchecked, as the check had too few cases like it. A check on 9 measured activation energies (of β-hydride elimination from alkyls of B, Al and Ga, and of the decay of SiH4, Si2H6 and GeH4) missed its marks, as only 5 gave a saddle in PBE0. With ωB97M-V added for such saddles, 9 of the same cases give one, and ωB97M-V is off by a mean of 10 kJ/mol (6.3%), and most on Si2H6, whose saddle lies under its products. Its changes between like molecules are 83% off, and too few are clear for a verdict.", "notes": ["In enthalpy the saddle lies below the separate products, so parting those takes more than this barrier."], "from_the_separate_reactants_to_the_saddle_without_tunnelling": {"enthalpy_at_298_K_kJ_per_mol": {"ωB97M-V": 124.5, "PBE0-D3(BJ)": 129.7, "r²SCAN-D4": 122.4, "ωB97M(2)": 125.6, "CCSD(T)": 127.8}, "agreement": "The 5 values agree on its sign. They span 7 kJ/mol, or 6% of ωB97M-V's.", "its_parts_kJ_per_mol": {"ωB97M-V electronic energy": 135.8, "spin–orbit shift": 0.6, "PBE0-D3(BJ) zero-point energy": -10.5, "heating to 298 K": -1.5}, "PBE0-D3(BJ)_entropy_at_298_K_J_per_mol_K": -13, "ωB97M-V_Gibbs_energy_at_1_bar_kJ_per_mol": {"298 K": 128, "500 K": 130, "700 K": 132}, "D3(BJ)_dispersion's_part_of_PBE0's_value_kJ_per_mol": -1.2}, "saddle_in_PBE0-D3(BJ)": {"imaginary_wavenumber_cm⁻¹": 385, "breaking": [{"bond": "C–H", "length_Å": 1.693, "order": 0.26}, {"bond": "Ta–C", "length_Å": 2.389, "order": 0.4}], "forming": [{"bond": "Ta–H", "length_Å": 1.812, "order": 0.55}], "moving_hydrogen's_intrinsic_charge_e": -0.17, "centre's_intrinsic_charge_e": 2.03, "atoms_Å": "Ta 0.000 0.000 0.000; C -1.774 -0.498 -3.057; C -1.799 0.423 -1.881; C -2.298 0.049 -0.650; H -2.750 -0.432 -3.548; H -1.617 -1.530 -2.749; H -1.010 -0.221 -3.782; H -0.113 0.492 -1.741; H -1.752 1.485 -2.104; H -2.616 -0.974 -0.488; H -2.671 0.800 0.036; F 0.085 -1.705 -0.780; F 1.827 -0.001 0.387; F -0.135 1.856 0.233; F -0.868 -0.509 1.590"}}, "rates": {"method": "Transition-state theory for this one path, with no tunnelling or recrossing. It's capped where the step or its reverse would outrun the collisions of hard spheres 5 Å across. It's the forward rate alone, in the high-pressure limit, so a small molecule at a reactor's pressure can be far slower, and a surface far faster. The rates aren't checked against measurements, and an error of 10 kJ/mol changes one 8-fold at 300 °C. The methods share their entropies, whose error can be tenfold too, and isn't in the spread.", "200 °C": {"log10_of_the_rate_per_s": {"ωB97M-V": -1.4, "PBE0-D3(BJ)": -1.9, "r²SCAN-D4": -1.1, "ωB97M(2)": -1.5, "CCSD(T)": -1.7}, "spread_across_methods_in_powers_of_ten": 0.8, "in_ωB97M-V": {"set_by": "the saddle", "ΔH_kJ_per_mol": 124, "log10_of_the_prefactor_of_exp(−ΔH/RT)_per_s": 12.3}}, "300 °C": {"log10_of_the_rate_per_s": {"ωB97M-V": 1.1, "PBE0-D3(BJ)": 0.7, "r²SCAN-D4": 1.3, "ωB97M(2)": 1.0, "CCSD(T)": 0.8}, "spread_across_methods_in_powers_of_ten": 0.7, "in_ωB97M-V": {"set_by": "the saddle", "ΔH_kJ_per_mol": 124, "log10_of_the_prefactor_of_exp(−ΔH/RT)_per_s": 12.4}}, "400 °C": {"log10_of_the_rate_per_s": {"ωB97M-V": 2.9, "PBE0-D3(BJ)": 2.5, "r²SCAN-D4": 3.1, "ωB97M(2)": 2.8, "CCSD(T)": 2.6}, "spread_across_methods_in_powers_of_ten": 0.6, "in_ωB97M-V": {"set_by": "the saddle", "ΔH_kJ_per_mol": 123, "log10_of_the_prefactor_of_exp(−ΔH/RT)_per_s": 12.5}}}, "species": [{"species": "Ta(nPr)F4", "name": "tetrafluoro(propyl)tantalum", "formula": "C3H7F4Ta", "spin": "singlet", "starts_relaxed": {"by the learned potential": 32, "by DFT, until clearly higher": 3}, "in_PBE0-D3(BJ)": {"bonds_to_the_centre": [{"ligand": "nPr", "count": 1, "distances_Å": {"Ta–C": 2.124}, "bond_order": 0.94, "relaxed_force_constant_N_per_m": 224, "ligand's_intrinsic_charge_e": -0.21}, {"ligand": "F", "count": 2, "distances_Å": {"Ta–F": 1.878}, "bond_order": 0.8, "relaxed_force_constant_N_per_m": 435, "ligand's_intrinsic_charge_e": -0.48}, {"ligand": "F", "count": 2, "distances_Å": {"Ta–F": 1.853}, "bond_order": 0.85, "relaxed_force_constant_N_per_m": 465, "ligand's_intrinsic_charge_e": -0.45}], "angles_degrees": {"C–Ta–F": [89, 90, 113, 115], "F–Ta–F": [89, 90, 91, 132, 179]}, "centre's_charge_e": {"intrinsic": 2.08, "Bader": 3.01}, "dipole_moment_D": 2.16, "highest_filled_level_eV": -8.75, "orbital_gap_eV": 6.58, "zero_point_energy_kJ_per_mol": 267.5, "entropy_at_298_K_J_per_mol_K": 442, "strongest_harmonic_infrared_bands_[cm⁻¹,km/mol]": [[512, 29], [649, 261], [703, 174], [717, 51], [3044, 38]], "atoms_Å": "Ta 0.000 0.000 0.000; C -3.586 -0.478 -0.384; C -2.807 0.303 -1.428; C -1.380 -0.203 -1.602; H -4.616 -0.124 -0.317; H -3.142 -0.375 0.609; H -3.615 -1.542 -0.630; H -2.793 1.362 -1.164; H -3.320 0.230 -2.392; H -0.863 0.317 -2.424; H -1.366 -1.266 -1.870; F 1.038 -1.361 -0.772; F 1.354 1.216 -0.351; F -1.031 1.387 0.733; F -0.354 -1.067 1.471"}}, {"species": "TaHF4", "name": "tetrafluorohydridotantalum", "formula": "HF4Ta", "spin": "singlet", "starts_relaxed": {"by the learned potential": 16, "by DFT, until clearly higher": 3}, "in_PBE0-D3(BJ)": {"bonds_to_the_centre": [{"ligand": "H", "count": 1, "distances_Å": {"Ta–H": 1.739}, "bond_order": 0.87, "relaxed_force_constant_N_per_m": 226, "ligand's_intrinsic_charge_e": -0.2}, {"ligand": "F", "count": 2, "distances_Å": {"Ta–F": 1.866}, "bond_order": 0.83, "relaxed_force_constant_N_per_m": 464, "ligand's_intrinsic_charge_e": -0.46}, {"ligand": "F", "count": 2, "distances_Å": {"Ta–F": 1.841}, "bond_order": 0.87, "relaxed_force_constant_N_per_m": 496, "ligand's_intrinsic_charge_e": -0.44}], "angles_degrees": {"F–Ta–F": [93, 126, 166], "F–Ta–H": [83, 117]}, "centre's_charge_e": {"intrinsic": 2.01, "Bader": 3.01}, "dipole_moment_D": 0.17, "highest_filled_level_eV": -10.06, "orbital_gap_eV": 7.68, "zero_point_energy_kJ_per_mol": 43.2, "entropy_at_298_K_J_per_mol_K": 340, "strongest_harmonic_infrared_bands_[cm⁻¹,km/mol]": [[223, 20], [669, 298], [733, 31], [757, 193], [1976, 124]], "atoms_Å": "Ta 0.000 0.000 0.000; H -0.518 0.851 -1.426; F -0.108 1.696 0.771; F -1.320 -0.689 1.082; F 1.815 -0.125 0.281; F -0.030 -1.471 -1.148"}}, {"species": "propene", "name": "propene", "formula": "C3H6", "smiles": "C=CC", "spin": "singlet"}], "run_times": ["search over shapes, conformers and spins, with the learned potential OrbMol-v2, 3 runs (6 to 15 atoms): 14 to 70 s each on 4 vCPUs (AMD EPYC).", "PBE0-D3(BJ) relaxations and vibrations, in the DFT code (15 atoms): 563 s on 8 vCPUs (AMD EPYC).", "single points in four functionals, with PBE0's charges and bond orders, in the DFT code, 2 runs (15 atoms): 148 to 182 s each on 8 vCPUs (AMD EPYC).", "PBE0-D3(BJ) relaxations and vibrations, in the DFT code, 2 runs (6 to 9 atoms): 12 to 268 s each on 4 vCPUs (AMD EPYC).", "single points in four functionals, with PBE0's charges and bond orders, in the DFT code, 2 runs (6 to 9 atoms): 27 to 64 s each on 4 vCPUs (AMD EPYC).", "PBE0 single points without and with spin–orbit coupling, in the DFT code, 2 runs (15 atoms): 16 to 18 s each on 8 vCPUs (AMD EPYC).", "CCSD(T) in a triple-zeta basis, and MP2 in a quadruple-zeta one, in the DFT code, 2 runs (15 atoms): 395 to 505 s each on 16 vCPUs (AMD EPYC).", "PBE0 single points without and with spin–orbit coupling, in the DFT code, 2 runs (6 to 9 atoms): 4 to 9 s each on 4 vCPUs (AMD EPYC).", "CCSD(T) in a triple-zeta basis, and MP2 in a quadruple-zeta one, in the DFT code, 2 runs (6 to 9 atoms): 7 to 41 s each on 8 vCPUs (AMD EPYC).", "search for the saddle point, with the learned potential OrbMol-v2 (15 atoms): 180 s on 4 vCPUs (AMD EPYC).", "PBE0-D3(BJ) saddle search and vibrations, in the DFT code (15 atoms): 181 s on 8 vCPUs (AMD EPYC)."]}